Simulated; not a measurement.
{"formula": "ZnGaON", "space_group": "Pmc2_1", "property": "band gap under pressure", "method": {"name": "r²SCAN, from cells of slightly less and more volume with the shape and atoms relaxed, at 0 K", "program": "dft", "known_error": "In our tests of r²SCAN on nine mostly stiff crystals without moments, the gap's dE/d ln V was on average 1.0 eV from the measured one and its dE/dP 7 meV per GPa, though a soft crystal's error per GPa can be many times that."}, "notes": ["The remaining notes are on the crystal's structure and ground state.", "The gap of an oxide of Zn, Cd, In or tetravalent Sn in r²SCAN is often half the real one."], "values": {"gap_slope_with_pressure_meV_per_GPa": 18.3, "gap_slope_with_log_volume_eV": -2.93, "least_direct_gap_slope_with_log_volume_eV": -3.04, "hydrostatic_bulk_modulus_GPa": 160}, "structure": {"cell": {"a": 3.227, "b": 5.541, "c": 5.229}, "sites": [["Zn", "2a", 0, 0.175, 0], ["Ga", "2b", 0.5, 0.3482, 0.4839], ["O", "2a", 0, 0.1805, 0.6009], ["N", "2b", 0.5, 0.3368, 0.1234]], "relaxed_in": "r²SCAN", "starting_structure": "a calculated one from the Materials Project"}, "ground_state": {"method": "r²SCAN", "program": "dft", "energy_above_hull_meV_per_atom": 76, "band_gap_eV": 0.8, "magnetic_order": "none"}, "notes_on_the_results": {"notes": ["With 2% less and more volume (steps of 0.02 in ln V), and the shape and atoms relaxed, the pressure changes by +3.35 and −3.06 GPa, which is a bulk modulus of 160 GPa. Each 1% of volume changes a by 0.30%, b by 0.36% and c by 0.33%.", "The r²SCAN gap changes by +60 meV when squeezed and by −57 meV when stretched, so dE/d ln V is −2.93 eV and dE/dP is 18.3 meV per GPa.", "The least direct gap changes by +62 meV when squeezed and by −59 meV when stretched, so its dE/d ln V is −3.04 eV and its dE/dP is 18.9 meV per GPa.", "The remaining notes are on the crystal's structure and ground state.", "The crystal lies 76 meV per atom above another structure of this formula, one from our own calculations in space group P3m1."]}, "run_times": {"this_property": ["r²SCAN relaxation in a fixed cell, 6 runs (8 atoms, 400 k-points): from 7 s (2 steps) to 11 s (5 steps) on 16 vCPUs (AMD EPYC), summing to 54 s.", "r²SCAN single point with band energies, 3 runs (8 atoms, 224 k-points): from 9 s (bands at 50 k-points) to 12 s (bands at 70 k-points) on 4 vCPUs (AMD EPYC), summing to 31 s.", "Together these used 16 vCPU-minutes."]}}